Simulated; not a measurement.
{"material": "amorphous SiO₂/largely crystalline HfO₂ with an oxide layer of 75% Al and 25% La", "family": "dipole layers between amorphous silica and largely crystalline hafnia", "design": {"dopant": "Al", "codopant": "La", "share": 25}, "added_cations_1e14_per_cm2": {"Al": 5.44, "La": 1.81}, "method": "Learned potentials made this structure. NEP89 quenched the two films, and PET-MAD relaxed them, and then, with every mass set to 25 u, melted the middle of the stack at 5000 K, held it at 3200 K for 4.5 ps, cooled it to 1400 K in 9 ps and then to 100 K, and relaxed it. r²SCAN at 500 eV (PAW, Γ point, dipole correction) then relaxed it for up to 12 steps, towards 0.12 eV/Å. Atoms tagged 0 stayed where the potentials put them, and those tagged 2 moved as one body. The undoped stacks' and crystalline oxides' values were calculated beforehand in the DFT code, with the same PAW files. A threshold shift is the vacuum step of a blank, which is the same stack with a layer of HfO₂, less this stack's.", "check_against_measurements": "This method missed its check: for six elements, differences between mean shifts were 0.32 V off, where 0.25 was allowed and predicting no change gives 0.44. That supports a large change's direction, and not its size. The other quantities are unchecked. Measured with Al alone, in other stacks: +40 mV for each 10¹⁴/cm² (Suarez-Segovia et al., IEEE Electron Device Letters), and +0.12 V for 0.56 nm of its oxide (Zheng et al., IEEE Transactions on Electron Devices, 2022).", "limits": "There is no silicon channel, gate metal or fixed charge, and the layer was put at the interface by hand. The potentials have no explicit long-range electrostatics. PET-MAD's energies favour large dipoles more than r²SCAN's do, so it probably exaggerates differences between layers. The slab's free faces can set its gap. The melt's height is fixed by an assumed volume for each oxide, which the added thickness mostly repeats.", "note": "This is one small glass. Its step scatters from glass to glass by 0.6 to 1.2 V, depending on the layer, so only the mean of many is a prediction. A state's shares are as the DFT code divides it among the atoms, and another division would give other shares.", "zero_of_the_shifts": "The blank only adds HfO₂ to HfO₂, which should shift nothing, yet its vacuum step lies 0.26 ± 0.05 V from that of the stack with no layer, for an unknown cause. So the zero of these shifts is unsure by about that much, and those from the blank were mostly more negative than the measured ones. This layer's mean shift is negative from the blank and positive from the stack with no layer, so the calculation doesn't show which way it moves a threshold.", "threshold_shift_of_all_cells_V": {"mean": -0.22, "standard_error": 0.081, "cells": 126, "mean_from_the_stack_with_no_layer": 0.052}, "r2SCAN": {"vacuum_step_hafnia_less_silica_eV": -1.237, "slab_gap_eV": 4.328, "highest_filled_state_shares": {"Si": 0.01, "O": 0.95, "Hf": 0.0, "La": 0.0, "Al": 0.04}, "lowest_empty_state_shares": {"Si": 0.0, "O": 0.4, "Hf": 0.6, "La": 0.0, "Al": 0.0}, "threshold_shift_V": -0.389, "largest_force_left_eV_per_angstrom": 0.112, "dopants": {"Al": {"effective_coordination_number": 4.04, "oxygen_bond_angstrom": 1.772, "share_of_its_oxygens_on_Si": 0.32, "share_of_its_oxygens_on_Hf": 0.53}, "La": {"effective_coordination_number": 3.96, "oxygen_bond_angstrom": 2.318, "share_of_its_oxygens_on_Si": 0.33, "share_of_its_oxygens_on_Hf": 0.44}}, "Si_O_Si_bridges": 44, "oxygens_on_one_Si": 8, "O_O_bonds": 0}, "structure_from_the_learned_potentials": {"cell_angstrom": [10.5, 10.5, 29.0], "elements": "Si Si O O Si O O Si O Si Si Si O O O O Si Si O O O O Si O O O O O Si O Si O O O O O Si O Si O Si O O O O O O O O O Si O Si Si Si Si O Si O O O O O Si Si O O O O O O Si O O O O O O Hf O O O O O Hf O O Hf O Hf O O Hf O O O Hf Hf O Hf Hf O O Hf O O O O Hf Hf O Hf Hf Hf O O O O Hf O O O O O O O Hf O Hf Hf O O Hf O O O O Hf Hf Hf O Hf O O O La O Al O Al Al O O Al La O O O O Al O Al O O", "tags": "10011110111001011101001010100101101010011100011111101000111000010011101011221221211222222111112112122221121222212121111222111111212221212121112211111111111111111111", "positions_angstrom": [[8.873, 5.81, 14.056], [10.06, 7.42, 6.492], [2.42, 7.739, 7.631], [3.621, 8.108, 9.952], [9.985, 8.685, 14.236], [0.752, 3.373, 9.729], [6.343, 5.601, 10.431], [6.4, 3.985, 7.039], [5.737, 10.286, 10.85], [2.611, 1.243, 12.297], [8.255, 2.312, 11.756], [7.18, 6.887, 6.186], [9.618, 8.591, 7.544], [4.23, 1.166, 12.425], [2.889, 2.609, 8.555], [0.652, 9.488, 10.115], [0.706, 3.342, 11.335], [7.546, 4.636, 9.823], [6.654, 5.325, 6.096], [0.663, 4.949, 11.697], [2.307, 5.9, 5.835], [6.117, 7.909, 5.455], [5.04, 5.134, 11.302], [0.992, 3.598, 7.029], [4.182, 4.224, 10.228], [8.722, 7.001, 5.626], [10.166, 7.289, 10.853], [6.251, 1.048, 8.602], [8.091, 9.01, 7.909], [7.502, 2.734, 17.917], [3.432, 8.661, 8.481], [2.19, 0.842, 10.774], [2.043, 0.339, 13.465], [0.709, 1.144, 8.476], [7.465, 3.389, 10.826], [4.889, 4.062, 7.608], [9.799, 5.792, 11.224], [2.571, 5.163, 8.309], [4.986, 8.916, 6.08], [1.884, 7.936, 11.972], [1.576, 0.144, 9.451], [10.132, 9.169, 12.674], [0.806, 8.001, 5.588], [0.138, 6.085, 7.253], [6.625, 2.439, 6.458], [6.151, 10.147, 13.545], [8.03, 0.995, 10.832], [5.257, 4.526, 12.802], [9.883, 2.577, 11.79], [9.041, 5.246, 9.915], [3.44, 7.865, 11.515], [2.778, 10.134, 8.474], [0.462, 8.552, 11.422], [1.266, 2.675, 8.364], [3.678, 4.028, 8.675], [6.469, 0.862, 6.978], [3.969, 6.342, 11.746], [5.129, 10.296, 12.346], [7.776, 2.263, 13.262], [7.447, 4.266, 8.238], [7.717, 10.283, 6.922], [4.834, 8.659, 7.687], [3.55, 8.438, 5.394], [6.938, 0.264, 9.904], [1.484, 5.181, 7.083], [7.299, 7.582, 7.672], [2.002, 2.833, 12.254], [7.772, 9.466, 9.4], [8.603, 9.262, 14.984], [5.354, 0.035, 6.053], [4.205, 8.951, 12.389], [2.321, 7.546, 6.016], [10.17, 9.419, 17.699], [10.296, 2.98, 17.877], [3.524, 4.451, 23.555], [5.969, 7.945, 23.603], [7.646, 0.947, 19.865], [6.289, 6.194, 21.791], [7.406, 0.946, 22.071], [9.908, 1.021, 16.349], [3.568, 6.19, 21.595], [2.123, 9.686, 18.159], [2.399, 7.899, 19.928], [8.823, 9.693, 21.594], [7.406, 4.445, 22.077], [8.777, 7.946, 23.552], [3.523, 0.946, 23.546], [2.158, 7.943, 22.072], [5.964, 0.941, 23.596], [0.998, 4.533, 18.433], [4.963, 1.04, 19.742], [10.291, 6.181, 17.963], [9.06, 9.666, 19.544], [2.266, 6.211, 17.975], [8.771, 0.948, 23.547], [4.909, 7.924, 19.697], [1.05, 7.913, 18.338], [10.071, 6.193, 23.18], [10.195, 7.951, 19.815], [2.158, 4.445, 22.077], [4.822, 9.691, 23.174], [6.288, 2.696, 21.788], [1.043, 9.694, 21.793], [6.398, 4.491, 17.848], [2.367, 0.88, 16.156], [5.968, 4.44, 23.606], [9.898, 7.074, 14.268], [8.816, 2.699, 21.594], [4.82, 6.192, 23.182], [2.154, 0.945, 22.075], [3.567, 2.701, 21.596], [8.906, 6.183, 19.481], [7.409, 7.943, 22.076], [3.705, 2.625, 19.454], [1.038, 6.193, 21.786], [10.15, 0.918, 19.426], [7.338, 6.124, 14.383], [7.644, 7.947, 19.902], [8.974, 2.73, 19.451], [8.775, 4.451, 23.552], [3.57, 9.691, 21.59], [1.037, 2.694, 21.785], [2.435, 1.025, 19.905], [4.842, 6.661, 17.497], [2.419, 4.438, 19.94], [10.151, 4.477, 19.899], [0.886, 0.956, 17.737], [7.735, 9.644, 17.973], [10.07, 9.693, 23.182], [3.752, 6.252, 19.359], [0.719, 7.941, 23.602], [0.714, 0.945, 23.604], [4.82, 2.694, 23.181], [4.846, 4.453, 19.133], [0.718, 4.441, 23.603], [7.631, 4.436, 19.842], [3.527, 7.944, 23.545], [3.687, 9.771, 19.474], [10.068, 2.694, 23.179], [6.293, 8.016, 18.185], [4.78, 2.228, 17.485], [6.311, 0.905, 18.168], [6.294, 9.692, 21.783], [8.817, 6.196, 21.594], [9.563, 4.56, 14.786], [2.705, 4.965, 13.758], [8.791, 5.599, 12.434], [8.881, 10.121, 16.571], [0.672, 9.188, 15.153], [6.781, 9.655, 15.043], [4.519, 7.528, 15.856], [3.163, 3.501, 15.164], [6.115, 8.34, 15.994], [5.891, 5.176, 14.434], [8.401, 2.695, 15.402], [5.111, 9.76, 17.992], [6.319, 4.176, 15.865], [4.443, 6.144, 14.769], [7.175, 0.548, 16.109], [3.32, 2.345, 16.43], [7.444, 6.216, 17.971], [2.243, 9.971, 15.015], [3.316, 8.674, 15.44], [2.3, 2.82, 17.873]]}, "structure_after_r2SCAN": {"cell_angstrom": [10.5, 10.5, 29.0], "elements": "Si Si O O Si O O Si O Si Si Si O O O O Si Si O O O O Si O O O O O Si O Si O O O O O Si O Si O Si O O O O O O O O O Si O Si Si Si Si O Si O O O O O Si Si O O O O O O Si O O O O O O Hf O O O O O Hf O O Hf O Hf O O Hf O O O Hf Hf O Hf Hf O O Hf O O O O Hf Hf O Hf Hf Hf O O O O Hf O O O O O O O Hf O Hf Hf O O Hf O O O O Hf Hf Hf O Hf O O O La O Al O Al Al O O Al La O O O O Al O Al O O", "tags": "10011110111001011101001010100101101010011100011111101000111000010011101011221221211222222111112112122221121222212121111222111111212221212121112211111111111111111111", "positions_angstrom": [[8.662, 6.063, 14.014], [10.06, 7.42, 6.492], [2.42, 7.739, 7.631], [3.575, 8.114, 9.945], [9.774, 8.936, 14.183], [0.708, 3.442, 9.668], [6.262, 5.671, 10.35], [6.4, 3.985, 7.039], [5.58, 10.286, 10.723], [2.511, 1.396, 12.227], [8.168, 2.359, 11.718], [7.18, 6.887, 6.186], [9.618, 8.591, 7.544], [4.127, 1.277, 12.343], [2.889, 2.609, 8.555], [0.668, 9.499, 10.1], [0.595, 3.437, 11.263], [7.477, 4.694, 9.801], [6.654, 5.325, 6.096], [0.508, 5.042, 11.642], [2.307, 5.9, 5.835], [6.117, 7.909, 5.455], [4.981, 5.202, 11.257], [0.992, 3.598, 7.029], [4.149, 4.236, 10.225], [8.722, 7.001, 5.626], [10.004, 7.416, 10.888], [6.251, 1.048, 8.602], [8.091, 9.01, 7.909], [7.057, 3.06, 17.757], [3.432, 8.661, 8.481], [2.141, 0.928, 10.722], [1.876, 0.536, 13.386], [0.709, 1.144, 8.476], [7.389, 3.438, 10.784], [4.889, 4.062, 7.608], [9.649, 5.908, 11.214], [2.571, 5.163, 8.309], [4.986, 8.916, 6.08], [1.773, 7.924, 11.968], [1.577, 0.155, 9.435], [10.067, 9.374, 12.625], [0.806, 8.001, 5.588], [0.138, 6.085, 7.253], [6.625, 2.439, 6.458], [6.069, 10.254, 13.334], [7.904, 1.001, 10.87], [5.244, 4.657, 12.751], [9.794, 2.628, 11.688], [8.949, 5.346, 9.892], [3.334, 7.913, 11.498], [2.778, 10.134, 8.474], [0.376, 8.636, 11.43], [1.266, 2.675, 8.364], [3.678, 4.028, 8.675], [6.469, 0.862, 6.978], [3.876, 6.392, 11.689], [4.977, 10.384, 12.214], [7.711, 2.38, 13.223], [7.447, 4.266, 8.238], [7.717, 10.283, 6.922], [4.834, 8.659, 7.687], [3.55, 8.438, 5.394], [6.876, 0.247, 9.9], [1.484, 5.181, 7.083], [7.299, 7.582, 7.672], [1.91, 2.974, 12.155], [7.747, 9.468, 9.4], [8.367, 9.515, 14.871], [5.354, 0.035, 6.053], [4.031, 9.061, 12.345], [2.321, 7.546, 6.016], [9.752, 9.754, 17.559], [9.839, 3.314, 17.679], [3.002, 4.807, 23.335], [5.447, 8.301, 23.382], [7.156, 1.278, 19.669], [5.767, 6.549, 21.57], [6.884, 1.301, 21.85], [9.579, 1.317, 16.18], [3.046, 6.546, 21.374], [1.709, 9.999, 17.954], [1.906, 8.218, 19.713], [8.3, 10.049, 21.373], [6.884, 4.8, 21.856], [8.254, 8.301, 23.331], [3.001, 1.302, 23.325], [1.635, 8.298, 21.852], [5.442, 1.297, 23.375], [0.517, 4.884, 18.199], [4.47, 1.377, 19.537], [9.832, 6.534, 17.752], [8.616, 10.003, 19.36], [1.825, 6.549, 17.718], [8.248, 1.303, 23.327], [4.419, 8.264, 19.481], [0.592, 8.242, 18.124], [9.548, 6.549, 22.959], [9.726, 8.273, 19.62], [1.635, 4.8, 21.856], [4.3, 10.047, 22.954], [5.766, 3.051, 21.568], [0.52, 10.05, 21.572], [5.947, 4.849, 17.716], [2.018, 1.192, 16.035], [5.446, 4.796, 23.386], [9.686, 7.327, 14.178], [8.294, 3.054, 21.374], [4.298, 6.548, 22.962], [1.632, 1.301, 21.854], [3.045, 3.057, 21.376], [8.458, 6.538, 19.278], [6.887, 8.299, 21.856], [3.236, 2.982, 19.251], [0.516, 6.548, 21.565], [9.672, 1.269, 19.234], [7.128, 6.418, 14.284], [7.162, 8.304, 19.711], [8.517, 3.067, 19.252], [8.252, 4.807, 23.332], [3.048, 10.047, 21.37], [0.515, 3.05, 21.565], [1.915, 1.396, 19.639], [4.456, 6.933, 17.31], [1.91, 4.796, 19.718], [9.663, 4.83, 19.672], [0.523, 1.293, 17.609], [7.322, 9.971, 17.794], [9.547, 10.048, 22.961], [3.267, 6.588, 19.141], [0.197, 8.297, 23.382], [0.191, 1.301, 23.383], [4.297, 3.05, 22.961], [4.366, 4.792, 18.978], [0.195, 4.797, 23.382], [7.136, 4.785, 19.638], [3.004, 8.3, 23.324], [3.253, 10.101, 19.259], [9.546, 3.05, 22.959], [5.871, 8.354, 18.017], [4.368, 2.587, 17.311], [5.874, 1.239, 17.976], [5.771, 10.048, 21.562], [8.294, 6.551, 21.373], [9.338, 4.856, 14.818], [2.407, 5.267, 13.602], [8.634, 5.711, 12.413], [8.522, 10.453, 16.424], [0.439, 9.406, 15.15], [6.546, 9.876, 14.896], [4.239, 7.795, 15.665], [2.843, 3.786, 14.97], [5.824, 8.6, 15.854], [5.673, 5.471, 14.309], [8.093, 3.006, 15.352], [4.696, 10.094, 17.794], [5.99, 4.497, 15.748], [4.212, 6.447, 14.546], [6.836, 0.825, 15.924], [2.929, 2.673, 16.256], [7.02, 6.561, 17.794], [1.977, 10.244, 14.962], [3.09, 8.987, 15.308], [1.867, 3.194, 17.641]]}, "run_times": ["melt and quench of 2 cells with the learned potential PET-MAD, 64 runs (164 atoms): 3,128 to 5,920 s each on 4 vCPUs (AMD EPYC).", "r²SCAN relaxation, 128 runs (164 atoms): 128 to 1,549 s each on 16 vCPUs (AMD EPYC, Intel Xeon).", "HSE06 single point, 4 runs (164 atoms): 584 to 747 s each on 16 vCPUs (Intel Xeon)."]}